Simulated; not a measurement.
{"formula": "Sr(OH)I", "space_group": "C2/m", "property": "band gap", "method": {"name": "HSE06, without phonons or spin–orbit coupling, but for the values that name the coupling", "program": "dft", "known_error": "In our tests on crystals other than halides to which it gave 4 to 6 eV, HSE06 missed 14 measured band gaps by 0.4 eV on average, nearly always too narrow, and 28 edges of absorption by as much, either way."}, "notes": ["The change that spin–orbit coupling makes to the gap is from HSE06 made self-consistent with it.", "Coordinates of k are in the reciprocal axes of the conventional cell."], "values": {"band_gap_eV": 4.93, "gap_type": "indirect", "valence_top_at": "zone-boundary point k = (1, 0, 0)", "conduction_bottom_at": "Γ", "least_direct_gap_eV": 5.02, "least_direct_gap_at": "Γ", "band_gap_with_spin_orbit_eV": 4.74, "least_direct_gap_with_spin_orbit_eV": 4.78}, "structure": {"cell": {"a": 12.159, "b": 4.409, "c": 7.538, "beta": 108.22}, "sites": [["Sr", "4i", 0.2014, 0, 0.2819], ["O", "4i", 0.3396, 0, 0.6027], ["H", "4i", 0.4206, 0, 0.6127], ["I", "4i", 0.1007, 0, 0.8052]], "relaxed_in": "r²SCAN", "starting_structure": "a calculated one from the Open Quantum Materials Database"}, "ground_state": {"method": "r²SCAN", "program": "dft", "energy_above_hull_meV_per_atom": 0, "band_gap_eV": 4.52, "band_gap_with_spin_orbit_eV": 4.35, "magnetic_order": "none"}, "run_times": {"this_property": ["HSE06 single point with band energies, 2 runs (8 atoms, 30 k-points): 5 s (bands at 1 k-point) and 12 s (bands at 3 k-points) on 16 vCPUs (Intel Xeon).", "HSE06+SOC single point with band energies (8 atoms, 30 k-points, bands at 1 k-point): 55 s on 16 vCPUs (Intel Xeon).", "Together these used 19 vCPU-minutes."]}}